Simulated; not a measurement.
{"material": "amorphous Nb₀.₆Sc₀.₄O₂.₁ on 4H-SiC", "family": "amorphous insulators on GaN and silicon carbide", "design": {"channel": "4H-SiC", "host": "Nb", "guest": "Sc", "share": 0.4, "nitrogen": 0}, "what": "one periodic stack of amorphous Nb₀.₆Sc₀.₄O₂.₁ and 4H-SiC(0001), with two interfaces", "formula": "Nb18Sc12C120H24O75Si120", "method": "Quenched from the melt with the learned potential PET-MAD, and partly relaxed in r²SCAN with the channel's inner planes held. The barriers use this stack's line-up, HSE06 edges for the channel, and dielectric-dependent PBE0 edges for the vibrating glass. The channel is two mirrored halves, whose backs are capped with hydrogen and face each other across a gap.", "check_against_measurements": {"summary": "Barriers for holes were compared with 18 photoemission values from three groups, mostly of simple oxides on GaN. A change of insulator within one group's values was 0.63 eV off, against 1.03 eV for predicting no change, but among the metal oxides alone it was hardly better than predicting no change. Barriers for electrons failed the same check (1.6 eV off, no better than no change), and oxynitrides, the interface's own dipole and the other properties are unchecked.", "properties": {"barrier for holes": {"bar": "missed, with an error in a change of 0.63 eV, where 0.5 was allowed and predicting no change gives 1.03", "least_change_taken_as_resolved": "0.65 eV"}}, "failed": {"barrier for electrons": "an error in a change of 1.63 eV, against a bar of 0.50 and 1.60 for predicting no change"}}, "known_limit": "Against 12 measured cases on GaN and SiC, ten of this method's conduction edges were within about 0.8 eV, as often high as low. MgO's was about 3 eV too low, and that of an oxide of Al and Ti 1.5 eV too high. So a change in the barrier for electrons between insulators was no better than predicting none.", "caveats": ["By our own rule, a cell is partly crystallised if its cations' strongest Bragg peak is over half a perfect crystal's. Glassy ones have 0.15 to 0.4 of it, and some lie between.", "The hybrid's gaps of these glasses can miss those of real films by about 2 eV either way. Silica's is 9.9 eV against a measured 8.9 (Afanas'ev and Stesmans, 2000), and MgO's barriers on GaN are 2.3 eV for holes and 0.1 for electrons, against a measured 1.2 and 2.8 (Supardan and colleagues, 2019)."], "quench_ps": 14.1, "partly_crystallised": false, "strongest_bragg_peak_of_the_cations": 0.331, "barriers_ev": {"electrons": -0.116, "holes": 2.278}, "r2scan_gap_at_one_k_point_ev": 1.768, "largest_force_left_ev_angstrom": 0.652, "structure_from_learned_potential": {"lattice_angstrom": [[9.228, 5.328, 0.0], [-9.228, 5.328, 0.0], [0.0, 0.0, 45.871]], "sites_fractional": [["Si", 0.0003, 0.5026, 0.5983], ["Si", 0.1674, 0.838, 0.5983], ["Si", 0.999, 0.0012, 0.5967], ["Si", 0.1681, 0.3347, 0.597], ["Si", 0.3335, 0.6687, 0.5993], ["Si", 0.3355, 0.172, 0.5964], ["Si", 0.5002, 0.4993, 0.5977], ["Si", 0.6636, 0.8381, 0.5993], ["Si", 0.4971, 0.0005, 0.5974], ["Si", 0.669, 0.333, 0.5982], ["Si", 0.8354, 0.6691, 0.5992], ["Si", 0.8372, 0.1677, 0.5969], ["C", 0.1671, 0.6694, 0.5848], ["C", 0.333, 0.0029, 0.5837], ["C", 0.1665, 0.1683, 0.5832], ["C", 0.3341, 0.5022, 0.5842], ["C", 0.4979, 0.834, 0.5842], ["C", 0.5036, 0.3356, 0.5833], ["C", 0.6673, 0.6705, 0.5859], ["C", 0.8315, 0.9992, 0.5837], ["C", 0.6675, 0.1653, 0.5841], ["C", 0.8342, 0.502, 0.5843], ["C", 0.0003, 0.8351, 0.584], ["C", 0.002, 0.3369, 0.5837], ["Si", 0.1666, 0.667, 0.5432], ["Si", 0.3331, 0.0003, 0.5427], ["Si", 0.1666, 0.1669, 0.5424], ["Si", 0.3334, 0.5006, 0.5429], ["Si", 0.4996, 0.8332, 0.543], ["Si", 0.5009, 0.3339, 0.5426], ["Si", 0.6669, 0.6677, 0.5436], ["Si", 0.8324, 0.9993, 0.5426], ["Si", 0.6667, 0.1663, 0.5429], ["Si", 0.8336, 0.5005, 0.5431], ["Si", 1.0, 0.8333, 0.5429], ["Si", 0.0004, 0.3343, 0.5427], ["C", 0.1667, 0.5, 0.5289], ["C", 0.3333, 0.8333, 0.5289], ["C", 0.1667, 1.0, 0.5289], ["C", 0.3333, 0.3333, 0.5289], ["C", 0.5, 0.6667, 0.5289], ["C", 0.5, 0.1667, 0.5289], ["C", 0.6667, 0.5, 0.5289], ["C", 0.8333, 0.8333, 0.5289], ["C", 0.6667, 1.0, 0.5289], ["C", 0.8333, 0.3333, 0.5289], ["C", 0.0, 0.6667, 0.5289], ["C", 0.0, 0.1667, 0.5289], ["Si", 0.1667, 0.5, 0.4876], ["Si", 0.3333, 0.8333, 0.4876], ["Si", 0.1667, 1.0, 0.4876], ["Si", 0.3333, 0.3333, 0.4876], ["Si", 0.5, 0.6667, 0.4876], ["Si", 0.5, 0.1667, 0.4876], ["Si", 0.6667, 0.5, 0.4876], ["Si", 0.8333, 0.8333, 0.4876], ["Si", 0.6667, 1.0, 0.4876], ["Si", 0.8333, 0.3333, 0.4876], ["Si", 0.0, 0.6667, 0.4876], ["Si", 0.0, 0.1667, 0.4876], ["C", 0.1667, 0.6667, 0.4739], ["C", 0.3333, 0.0, 0.4739], ["C", 0.1667, 0.1667, 0.4739], ["C", 0.3333, 0.5, 0.4739], ["C", 0.5, 0.8333, 0.4739], ["C", 0.5, 0.3333, 0.4739], ["C", 0.6667, 0.6667, 0.4739], ["C", 0.8333, 0.0, 0.4739], ["C", 0.6667, 0.1667, 0.4739], ["C", 0.8333, 0.5, 0.4739], ["C", 0.0, 0.8333, 0.4739], ["C", 0.0, 0.3333, 0.4739], ["Si", 0.1667, 0.6667, 0.4327], ["Si", 0.3333, 0.0, 0.4327], ["Si", 0.1667, 0.1667, 0.4327], ["Si", 0.3333, 0.5, 0.4327], ["Si", 0.5, 0.8333, 0.4327], ["Si", 0.5, 0.3333, 0.4327], ["Si", 0.6667, 0.6667, 0.4327], ["Si", 0.8333, 0.0, 0.4327], ["Si", 0.6667, 0.1667, 0.4327], ["Si", 0.8333, 0.5, 0.4327], ["Si", 0.0, 0.8333, 0.4327], ["Si", 0.0, 0.3333, 0.4327], ["C", 1.0, 0.5, 0.4191], ["C", 0.1667, 0.8333, 0.4191], ["C", 0.0, 0.0, 0.4191], ["C", 0.1667, 0.3333, 0.4191], ["C", 0.3333, 0.6667, 0.4191], ["C", 0.3333, 0.1667, 0.4191], ["C", 0.5, 0.5, 0.4191], ["C", 0.6667, 0.8333, 0.4191], ["C", 0.5, 1.0, 0.4191], ["C", 0.6667, 0.3333, 0.4191], ["C", 0.8333, 0.6667, 0.4191], ["C", 0.8333, 0.1667, 0.4191], ["Si", 1.0, 0.5, 0.3779], ["Si", 0.1667, 0.8333, 0.3779], ["Si", 0.0, 0.0, 0.3779], ["Si", 0.1667, 0.3333, 0.3779], ["Si", 0.3333, 0.6667, 0.3779], ["Si", 0.3333, 0.1667, 0.3779], ["Si", 0.5, 0.5, 0.3779], ["Si", 0.6667, 0.8333, 0.3779], ["Si", 0.5, 1.0, 0.3779], ["Si", 0.6667, 0.3333, 0.3779], ["Si", 0.8333, 0.6667, 0.3779], ["Si", 0.8333, 0.1667, 0.3779], ["C", 0.1667, 0.6667, 0.3641], ["C", 0.3333, 0.0, 0.3641], ["C", 0.1667, 0.1667, 0.3641], ["C", 0.3333, 0.5, 0.3641], ["C", 0.5, 0.8333, 0.3641], ["C", 0.5, 0.3333, 0.3641], ["C", 0.6667, 0.6667, 0.3641], ["C", 0.8333, 0.0, 0.3641], ["C", 0.6667, 0.1667, 0.3641], ["C", 0.8333, 0.5, 0.3641], ["C", 0.0, 0.8333, 0.3641], ["C", 0.0, 0.3333, 0.3641], ["H", 0.1667, 0.6667, 0.3408], ["H", 0.3333, 0.0, 0.3408], ["H", 0.1667, 0.1667, 0.3408], ["H", 0.3333, 0.5, 0.3408], ["H", 0.5, 0.8333, 0.3408], ["H", 0.5, 0.3333, 0.3408], ["H", 0.6667, 0.6667, 0.3408], ["H", 0.8333, 0.0, 0.3408], ["H", 0.6667, 0.1667, 0.3408], ["H", 0.8333, 0.5, 0.3408], ["H", 0.0, 0.8333, 0.3408], ["H", 0.0, 0.3333, 0.3408], ["Si", 0.9996, 0.4992, 0.0008], ["Si", 0.1702, 0.837, 0.0001], ["Si", 0.0017, 0.0021, 0.0003], ["Si", 0.165, 0.3318, 0.9995], ["Si", 0.334, 0.6669, 0.0007], ["Si", 0.3309, 0.17, 0.9988], ["Si", 0.5046, 0.5026, 0.9987], ["Si", 0.671, 0.841, 0.9996], ["Si", 0.5005, 0.0043, 0.0019], ["Si", 0.6699, 0.3387, 0.9984], ["Si", 0.8353, 0.6687, 0.9996], ["Si", 0.8352, 0.1705, 0.0011], ["C", 0.1675, 0.6679, 0.0134], ["C", 0.3339, 0.0033, 0.0137], ["C", 0.1667, 0.1682, 0.0147], ["C", 0.3359, 0.501, 0.0124], ["C", 0.501, 0.8353, 0.0136], ["C", 0.5023, 0.3358, 0.0126], ["C", 0.6689, 0.6717, 0.0127], ["C", 0.8348, 0.0035, 0.0141], ["C", 0.6676, 0.1711, 0.0137], ["C", 0.8343, 0.5024, 0.0138], ["C", 0.0021, 0.8337, 0.0131], ["C", 0.0007, 0.3349, 0.0144], ["Si", 0.1666, 0.6668, 0.0549], ["Si", 0.333, 0.0008, 0.0549], ["Si", 0.1667, 0.1671, 0.0549], ["Si", 0.334, 0.4997, 0.0543], ["Si", 0.5003, 0.8334, 0.055], ["Si", 0.5004, 0.3338, 0.0541], ["Si", 0.667, 0.6676, 0.0544], ["Si", 0.8337, 0.0007, 0.055], ["Si", 0.6668, 0.168, 0.055], ["Si", 0.8331, 0.5002, 0.0548], ["Si", 0.0005, 0.8333, 0.0546], ["Si", 0.0001, 0.3331, 0.0551], ["C", 0.1667, 0.5, 0.0685], ["C", 0.3333, 0.8333, 0.0685], ["C", 0.1667, 1.0, 0.0685], ["C", 0.3333, 0.3333, 0.0685], ["C", 0.5, 0.6667, 0.0685], ["C", 0.5, 0.1667, 0.0685], ["C", 0.6667, 0.5, 0.0685], ["C", 0.8333, 0.8333, 0.0685], ["C", 0.6667, 1.0, 0.0685], ["C", 0.8333, 0.3333, 0.0685], ["C", 0.0, 0.6667, 0.0685], ["C", 0.0, 0.1667, 0.0685], ["Si", 0.1667, 0.5, 0.1098], ["Si", 0.3333, 0.8333, 0.1098], ["Si", 0.1667, 1.0, 0.1098], ["Si", 0.3333, 0.3333, 0.1098], ["Si", 0.5, 0.6667, 0.1098], ["Si", 0.5, 0.1667, 0.1098], ["Si", 0.6667, 0.5, 0.1098], ["Si", 0.8333, 0.8333, 0.1098], ["Si", 0.6667, 1.0, 0.1098], ["Si", 0.8333, 0.3333, 0.1098], ["Si", 0.0, 0.6667, 0.1098], ["Si", 0.0, 0.1667, 0.1098], ["C", 0.1667, 0.6667, 0.1235], ["C", 0.3333, 0.0, 0.1235], ["C", 0.1667, 0.1667, 0.1235], ["C", 0.3333, 0.5, 0.1235], ["C", 0.5, 0.8333, 0.1235], ["C", 0.5, 0.3333, 0.1235], ["C", 0.6667, 0.6667, 0.1235], ["C", 0.8333, 0.0, 0.1235], ["C", 0.6667, 0.1667, 0.1235], ["C", 0.8333, 0.5, 0.1235], ["C", 0.0, 0.8333, 0.1235], ["C", 0.0, 0.3333, 0.1235], ["Si", 0.1667, 0.6667, 0.1647], ["Si", 0.3333, 0.0, 0.1647], ["Si", 0.1667, 0.1667, 0.1647], ["Si", 0.3333, 0.5, 0.1647], ["Si", 0.5, 0.8333, 0.1647], ["Si", 0.5, 0.3333, 0.1647], ["Si", 0.6667, 0.6667, 0.1647], ["Si", 0.8333, 0.0, 0.1647], ["Si", 0.6667, 0.1667, 0.1647], ["Si", 0.8333, 0.5, 0.1647], ["Si", 0.0, 0.8333, 0.1647], ["Si", 0.0, 0.3333, 0.1647], ["C", 1.0, 0.5, 0.1783], ["C", 0.1667, 0.8333, 0.1783], ["C", 0.0, 0.0, 0.1783], ["C", 0.1667, 0.3333, 0.1783], ["C", 0.3333, 0.6667, 0.1783], ["C", 0.3333, 0.1667, 0.1783], ["C", 0.5, 0.5, 0.1783], ["C", 0.6667, 0.8333, 0.1783], ["C", 0.5, 1.0, 0.1783], ["C", 0.6667, 0.3333, 0.1783], ["C", 0.8333, 0.6667, 0.1783], ["C", 0.8333, 0.1667, 0.1783], ["Si", 1.0, 0.5, 0.2196], ["Si", 0.1667, 0.8333, 0.2196], ["Si", 0.0, 0.0, 0.2196], ["Si", 0.1667, 0.3333, 0.2196], ["Si", 0.3333, 0.6667, 0.2196], ["Si", 0.3333, 0.1667, 0.2196], ["Si", 0.5, 0.5, 0.2196], ["Si", 0.6667, 0.8333, 0.2196], ["Si", 0.5, 1.0, 0.2196], ["Si", 0.6667, 0.3333, 0.2196], ["Si", 0.8333, 0.6667, 0.2196], ["Si", 0.8333, 0.1667, 0.2196], ["C", 0.1667, 0.6667, 0.2333], ["C", 0.3333, 0.0, 0.2333], ["C", 0.1667, 0.1667, 0.2333], ["C", 0.3333, 0.5, 0.2333], ["C", 0.5, 0.8333, 0.2333], ["C", 0.5, 0.3333, 0.2333], ["C", 0.6667, 0.6667, 0.2333], ["C", 0.8333, 0.0, 0.2333], ["C", 0.6667, 0.1667, 0.2333], ["C", 0.8333, 0.5, 0.2333], ["C", 0.0, 0.8333, 0.2333], ["C", 0.0, 0.3333, 0.2333], ["H", 0.1667, 0.6667, 0.2566], ["H", 0.3333, 0.0, 0.2566], ["H", 0.1667, 0.1667, 0.2566], ["H", 0.3333, 0.5, 0.2566], ["H", 0.5, 0.8333, 0.2566], ["H", 0.5, 0.3333, 0.2566], ["H", 0.6667, 0.6667, 0.2566], ["H", 0.8333, 0.0, 0.2566], ["H", 0.6667, 0.1667, 0.2566], ["H", 0.8333, 0.5, 0.2566], ["H", 0.0, 0.8333, 0.2566], ["H", 0.0, 0.3333, 0.2566], ["O", 0.9548, 0.0498, 0.8467], ["O", 0.4122, 0.8759, 0.7456], ["Nb", 0.5846, 0.3207, 0.7805], ["Nb", 0.9096, 0.0901, 0.7332], ["O", 0.0708, 0.5872, 0.8545], ["Nb", 0.0609, 0.0381, 0.8779], ["O", 0.3146, 0.1663, 0.9642], ["O", 0.5946, 0.7989, 0.7638], ["O", 0.0465, 0.2762, 0.7412], ["O", 0.3694, 0.6757, 0.8614], ["O", 0.6831, 0.0842, 0.6775], ["O", 0.1454, 0.6377, 0.6876], ["O", 0.7309, 0.079, 0.7423], ["O", 0.6811, 0.3238, 0.6331], ["Sc", 0.2935, 0.037, 0.6642], ["O", 0.994, 0.4843, 0.9652], ["O", 0.6489, 0.8595, 0.6351], ["O", 0.452, 0.2392, 0.6838], ["O", 0.8031, 0.6482, 0.7335], ["O", 0.3896, 0.5177, 0.7468], ["Sc", 0.1925, 0.4414, 0.7655], ["Nb", 0.6474, 0.006, 0.9399], ["O", 0.244, 0.1327, 0.9045], ["Nb", 0.2832, 0.3325, 0.8241], ["Nb", 0.6776, 0.5266, 0.9363], ["O", 0.1324, 0.2611, 0.7963], ["O", 0.4699, 0.4453, 0.854], ["O", 0.8331, 0.5823, 0.8504], ["Nb", 0.6939, 0.4884, 0.71], ["O", 0.4242, 0.8406, 0.8035], ["Sc", 0.1435, 0.1586, 0.9427], ["O", 0.1918, 0.8374, 0.9637], ["O", 0.1195, 0.8648, 0.6902], ["O", 0.6886, 0.3556, 0.9625], ["O", 0.8534, 0.6744, 0.6343], ["Sc", 0.8113, 0.3029, 0.66], ["Sc", 0.2184, 0.751, 0.7781], ["O", 0.3326, 0.6673, 0.635], ["O", 0.0199, 0.7249, 0.797], ["O", 0.2564, 0.1859, 0.8525], ["Sc", 0.1863, 0.5033, 0.6613], ["O", 0.9806, 0.08, 0.908], ["Nb", 0.2987, 0.7887, 0.9378], ["Nb", 0.6065, 0.9861, 0.7752], ["O", 0.167, 0.8472, 0.6342], ["O", 0.3104, 0.4529, 0.6844], ["Nb", 0.3938, 0.3583, 0.6655], ["O", 0.1879, 0.1698, 0.6749], ["Nb", 0.5506, 0.9128, 0.664], ["O", 0.3606, 0.5327, 0.8066], ["O", 0.7538, 0.4653, 0.7959], ["O", 0.1392, 0.8277, 0.7465], ["Sc", 0.9738, 0.6465, 0.8851], ["Sc", 0.185, 0.5066, 0.88], ["Nb", 0.8766, 0.3565, 0.9344], ["O", 0.6744, 0.8714, 0.9637], ["Sc", 0.0036, 0.6831, 0.6597], ["O", 0.7517, 0.046, 0.8013], ["Nb", 0.4487, 0.7047, 0.7354], ["O", 0.5774, 0.5245, 0.6881], ["O", 0.8218, 0.6568, 0.9638], ["O", 0.5293, 0.5104, 0.9628], ["O", 0.9951, 0.0139, 0.6322], ["O", 0.5941, 0.3453, 0.7402], ["O", 0.4807, 0.9918, 0.6333], ["O", 0.5101, 0.7715, 0.6971], ["O", 0.7015, 0.6465, 0.9045], ["O", 0.4242, 0.3131, 0.7979], ["O", 0.2997, 0.4234, 0.9035], ["Nb", 0.4578, 0.7098, 0.8267], ["O", 0.4809, 0.8818, 0.9169], ["O", 0.8387, 0.4984, 0.9165], ["O", 0.5402, 0.3597, 0.9103], ["O", 0.501, 0.0006, 0.9652], ["O", 0.0026, 0.5045, 0.6351], ["O", 0.831, 0.4789, 0.6862], ["O", 0.9999, 0.311, 0.6775], ["O", 0.109, 0.5436, 0.7937], ["O", 0.3301, 0.6746, 0.964], ["O", 0.15, 0.3613, 0.8484], ["O", 0.3864, 0.9308, 0.6867], ["Nb", 0.95, 0.534, 0.8201], ["Sc", 0.9468, 0.1953, 0.8221], ["O", 0.8192, 0.1734, 0.965], ["O", 0.1738, 0.6821, 0.9091], ["O", 0.9091, 0.0297, 0.6948], ["O", 0.1691, 0.3316, 0.6332], ["Sc", 0.9484, 0.7863, 0.7617], ["Nb", 0.3784, 0.3205, 0.8892], ["Nb", 0.0148, 0.1527, 0.6616], ["O", 0.7276, 0.1684, 0.9161], ["O", 0.2309, 0.6298, 0.742], ["O", 0.1531, 0.323, 0.9646], ["O", 0.0131, 0.3887, 0.908], ["Nb", 0.231, 0.8019, 0.7111], ["O", 0.5571, 0.1359, 0.7851], ["O", 0.879, 0.3382, 0.8242], ["O", 0.4914, 0.4819, 0.6329], ["Sc", 0.6729, 0.6155, 0.8611], ["O", 0.3398, 0.1828, 0.6318], ["O", 0.8594, 0.175, 0.6324], ["O", 0.6424, 0.7493, 0.8357], ["O", 0.9398, 0.9689, 0.757], ["O", 0.9974, 0.9982, 0.9655], ["O", 0.018, 0.8478, 0.8818]]}, "structure_after_r2scan": {"lattice_angstrom": [[9.228, 5.328, 0.0], [-9.228, 5.328, 0.0], [0.0, 0.0, 45.871]], "sites_fractional": [["Si", 0.9976, 0.4993, 0.5981], ["Si", 0.1632, 0.8321, 0.5974], ["Si", 0.9987, 0.9987, 0.5965], ["Si", 0.1675, 0.3321, 0.5968], ["Si", 0.3316, 0.6664, 0.5982], ["Si", 0.3343, 0.1683, 0.5967], ["Si", 0.499, 0.4976, 0.5975], ["Si", 0.6608, 0.8355, 0.5994], ["Si", 0.4951, 0.9974, 0.5962], ["Si", 0.668, 0.3301, 0.5979], ["Si", 0.8332, 0.6663, 0.5991], ["Si", 0.836, 0.1649, 0.5969], ["C", 0.1646, 0.6657, 0.5844], ["C", 0.3302, 0.9997, 0.5836], ["C", 0.1663, 0.1662, 0.5834], ["C", 0.3331, 0.4997, 0.5841], ["C", 0.4968, 0.8318, 0.5836], ["C", 0.5019, 0.3331, 0.5838], ["C", 0.6654, 0.6685, 0.5861], ["C", 0.8307, 0.9967, 0.5841], ["C", 0.6667, 0.163, 0.584], ["C", 0.8323, 0.4995, 0.5842], ["C", 0.998, 0.8325, 0.5838], ["C", 0.0009, 0.3342, 0.584], ["Si", 0.166, 0.6663, 0.5429], ["Si", 0.3323, 0.9998, 0.5425], ["Si", 0.1666, 0.1666, 0.5424], ["Si", 0.3332, 0.5, 0.5428], ["Si", 0.4995, 0.8327, 0.5426], ["Si", 0.5006, 0.3333, 0.5427], ["Si", 0.6666, 0.6673, 0.5436], ["Si", 0.8321, 0.9987, 0.5427], ["Si", 0.6668, 0.1659, 0.5427], ["Si", 0.8333, 0.5001, 0.543], ["Si", 0.9994, 0.8329, 0.5427], ["Si", 0.0002, 0.3338, 0.5427], ["C", 0.1667, 0.5, 0.5289], ["C", 0.3333, 0.8333, 0.5289], ["C", 0.1667, 1.0, 0.5289], ["C", 0.3333, 0.3333, 0.5289], ["C", 0.5, 0.6667, 0.5289], ["C", 0.5, 0.1667, 0.5289], ["C", 0.6667, 0.5, 0.5289], ["C", 0.8333, 0.8333, 0.5289], ["C", 0.6667, 1.0, 0.5289], ["C", 0.8333, 0.3333, 0.5289], ["C", 0.0, 0.6667, 0.5289], ["C", 0.0, 0.1667, 0.5289], ["Si", 0.1667, 0.5, 0.4876], ["Si", 0.3333, 0.8333, 0.4876], ["Si", 0.1667, 1.0, 0.4876], ["Si", 0.3333, 0.3333, 0.4876], ["Si", 0.5, 0.6667, 0.4876], ["Si", 0.5, 0.1667, 0.4876], ["Si", 0.6667, 0.5, 0.4876], ["Si", 0.8333, 0.8333, 0.4876], ["Si", 0.6667, 1.0, 0.4876], ["Si", 0.8333, 0.3333, 0.4876], ["Si", 0.0, 0.6667, 0.4876], ["Si", 0.0, 0.1667, 0.4876], ["C", 0.1667, 0.6667, 0.4739], ["C", 0.3333, 0.0, 0.4739], ["C", 0.1667, 0.1667, 0.4739], ["C", 0.3333, 0.5, 0.4739], ["C", 0.5, 0.8333, 0.4739], ["C", 0.5, 0.3333, 0.4739], ["C", 0.6667, 0.6667, 0.4739], ["C", 0.8333, 0.0, 0.4739], ["C", 0.6667, 0.1667, 0.4739], ["C", 0.8333, 0.5, 0.4739], ["C", 0.0, 0.8333, 0.4739], ["C", 0.0, 0.3333, 0.4739], ["Si", 0.1667, 0.6667, 0.4327], ["Si", 0.3333, 0.0, 0.4327], ["Si", 0.1667, 0.1667, 0.4327], ["Si", 0.3333, 0.5, 0.4327], ["Si", 0.5, 0.8333, 0.4327], ["Si", 0.5, 0.3333, 0.4327], ["Si", 0.6667, 0.6667, 0.4327], ["Si", 0.8333, 0.0, 0.4327], ["Si", 0.6667, 0.1667, 0.4327], ["Si", 0.8333, 0.5, 0.4327], ["Si", 0.0, 0.8333, 0.4327], ["Si", 0.0, 0.3333, 0.4327], ["C", 1.0, 0.5, 0.4191], ["C", 0.1667, 0.8333, 0.4191], ["C", 0.0, 0.0, 0.4191], ["C", 0.1667, 0.3333, 0.4191], ["C", 0.3333, 0.6667, 0.4191], ["C", 0.3333, 0.1667, 0.4191], ["C", 0.5, 0.5, 0.4191], ["C", 0.6667, 0.8333, 0.4191], ["C", 0.5, 1.0, 0.4191], ["C", 0.6667, 0.3333, 0.4191], ["C", 0.8333, 0.6667, 0.4191], ["C", 0.8333, 0.1667, 0.4191], ["Si", 1.0, 0.5, 0.3779], ["Si", 0.1667, 0.8333, 0.3779], ["Si", 0.0, 0.0, 0.3779], ["Si", 0.1667, 0.3333, 0.3779], ["Si", 0.3333, 0.6667, 0.3779], ["Si", 0.3333, 0.1667, 0.3779], ["Si", 0.5, 0.5, 0.3779], ["Si", 0.6667, 0.8333, 0.3779], ["Si", 0.5, 1.0, 0.3779], ["Si", 0.6667, 0.3333, 0.3779], ["Si", 0.8333, 0.6667, 0.3779], ["Si", 0.8333, 0.1667, 0.3779], ["C", 0.1667, 0.6667, 0.3641], ["C", 0.3333, 0.0, 0.3641], ["C", 0.1667, 0.1667, 0.3641], ["C", 0.3333, 0.5, 0.3641], ["C", 0.5, 0.8333, 0.3641], ["C", 0.5, 0.3333, 0.3641], ["C", 0.6667, 0.6667, 0.3641], ["C", 0.8333, 0.0, 0.3641], ["C", 0.6667, 0.1667, 0.3641], ["C", 0.8333, 0.5, 0.3641], ["C", 0.0, 0.8333, 0.3641], ["C", 0.0, 0.3333, 0.3641], ["H", 0.1667, 0.6667, 0.3408], ["H", 0.3333, 0.0, 0.3408], ["H", 0.1667, 0.1667, 0.3408], ["H", 0.3333, 0.5, 0.3408], ["H", 0.5, 0.8333, 0.3408], ["H", 0.5, 0.3333, 0.3408], ["H", 0.6667, 0.6667, 0.3408], ["H", 0.8333, 0.0, 0.3408], ["H", 0.6667, 0.1667, 0.3408], ["H", 0.8333, 0.5, 0.3408], ["H", 0.0, 0.8333, 0.3408], ["H", 0.0, 0.3333, 0.3408], ["Si", 0.9984, 0.4963, 0.0007], ["Si", 0.1688, 0.834, 0.9997], ["Si", 0.0008, 0.0005, 0.9996], ["Si", 0.1627, 0.3282, 0.9988], ["Si", 0.3327, 0.6644, 0.0006], ["Si", 0.3295, 0.1674, 0.9986], ["Si", 0.5025, 0.4991, 0.9985], ["Si", 0.6692, 0.8383, 0.9996], ["Si", 0.4989, 0.0018, 0.002], ["Si", 0.6687, 0.3353, 0.9987], ["Si", 0.8335, 0.6657, 0.9991], ["Si", 0.8335, 0.1677, 0.0013], ["C", 0.1664, 0.6655, 0.0132], ["C", 0.3324, 0.0009, 0.0135], ["C", 0.1657, 0.1661, 0.0144], ["C", 0.334, 0.4981, 0.0119], ["C", 0.4995, 0.833, 0.0135], ["C", 0.5009, 0.3331, 0.0125], ["C", 0.6673, 0.6691, 0.0123], ["C", 0.8338, 0.001, 0.0138], ["C", 0.6662, 0.1682, 0.0138], ["C", 0.8337, 0.5005, 0.0136], ["C", 0.0006, 0.8317, 0.0125], ["C", 0.9998, 0.3324, 0.0143], ["Si", 0.1663, 0.6664, 0.0548], ["Si", 0.3326, 0.0004, 0.0548], ["Si", 0.1664, 0.1667, 0.0547], ["Si", 0.3335, 0.499, 0.0542], ["Si", 0.5, 0.833, 0.055], ["Si", 0.5, 0.3332, 0.0541], ["Si", 0.6667, 0.6671, 0.0543], ["Si", 0.8337, 0.0003, 0.0549], ["Si", 0.6665, 0.1676, 0.055], ["Si", 0.8331, 0.5, 0.0547], ["Si", 0.0003, 0.8329, 0.0543], ["Si", 0.9999, 0.3326, 0.055], ["C", 0.1667, 0.5, 0.0685], ["C", 0.3333, 0.8333, 0.0685], ["C", 0.1667, 1.0, 0.0685], ["C", 0.3333, 0.3333, 0.0685], ["C", 0.5, 0.6667, 0.0685], ["C", 0.5, 0.1667, 0.0685], ["C", 0.6667, 0.5, 0.0685], ["C", 0.8333, 0.8333, 0.0685], ["C", 0.6667, 1.0, 0.0685], ["C", 0.8333, 0.3333, 0.0685], ["C", 0.0, 0.6667, 0.0685], ["C", 0.0, 0.1667, 0.0685], ["Si", 0.1667, 0.5, 0.1098], ["Si", 0.3333, 0.8333, 0.1098], ["Si", 0.1667, 1.0, 0.1098], ["Si", 0.3333, 0.3333, 0.1098], ["Si", 0.5, 0.6667, 0.1098], ["Si", 0.5, 0.1667, 0.1098], ["Si", 0.6667, 0.5, 0.1098], ["Si", 0.8333, 0.8333, 0.1098], ["Si", 0.6667, 1.0, 0.1098], ["Si", 0.8333, 0.3333, 0.1098], ["Si", 0.0, 0.6667, 0.1098], ["Si", 0.0, 0.1667, 0.1098], ["C", 0.1667, 0.6667, 0.1235], ["C", 0.3333, 0.0, 0.1235], ["C", 0.1667, 0.1667, 0.1235], ["C", 0.3333, 0.5, 0.1235], ["C", 0.5, 0.8333, 0.1235], ["C", 0.5, 0.3333, 0.1235], ["C", 0.6667, 0.6667, 0.1235], ["C", 0.8333, 0.0, 0.1235], ["C", 0.6667, 0.1667, 0.1235], ["C", 0.8333, 0.5, 0.1235], ["C", 0.0, 0.8333, 0.1235], ["C", 0.0, 0.3333, 0.1235], ["Si", 0.1667, 0.6667, 0.1647], ["Si", 0.3333, 0.0, 0.1647], ["Si", 0.1667, 0.1667, 0.1647], ["Si", 0.3333, 0.5, 0.1647], ["Si", 0.5, 0.8333, 0.1647], ["Si", 0.5, 0.3333, 0.1647], ["Si", 0.6667, 0.6667, 0.1647], ["Si", 0.8333, 0.0, 0.1647], ["Si", 0.6667, 0.1667, 0.1647], ["Si", 0.8333, 0.5, 0.1647], ["Si", 0.0, 0.8333, 0.1647], ["Si", 0.0, 0.3333, 0.1647], ["C", 1.0, 0.5, 0.1783], ["C", 0.1667, 0.8333, 0.1783], ["C", 0.0, 0.0, 0.1783], ["C", 0.1667, 0.3333, 0.1783], ["C", 0.3333, 0.6667, 0.1783], ["C", 0.3333, 0.1667, 0.1783], ["C", 0.5, 0.5, 0.1783], ["C", 0.6667, 0.8333, 0.1783], ["C", 0.5, 1.0, 0.1783], ["C", 0.6667, 0.3333, 0.1783], ["C", 0.8333, 0.6667, 0.1783], ["C", 0.8333, 0.1667, 0.1783], ["Si", 1.0, 0.5, 0.2196], ["Si", 0.1667, 0.8333, 0.2196], ["Si", 0.0, 0.0, 0.2196], ["Si", 0.1667, 0.3333, 0.2196], ["Si", 0.3333, 0.6667, 0.2196], ["Si", 0.3333, 0.1667, 0.2196], ["Si", 0.5, 0.5, 0.2196], ["Si", 0.6667, 0.8333, 0.2196], ["Si", 0.5, 1.0, 0.2196], ["Si", 0.6667, 0.3333, 0.2196], ["Si", 0.8333, 0.6667, 0.2196], ["Si", 0.8333, 0.1667, 0.2196], ["C", 0.1667, 0.6667, 0.2333], ["C", 0.3333, 0.0, 0.2333], ["C", 0.1667, 0.1667, 0.2333], ["C", 0.3333, 0.5, 0.2333], ["C", 0.5, 0.8333, 0.2333], ["C", 0.5, 0.3333, 0.2333], ["C", 0.6667, 0.6667, 0.2333], ["C", 0.8333, 0.0, 0.2333], ["C", 0.6667, 0.1667, 0.2333], ["C", 0.8333, 0.5, 0.2333], ["C", 0.0, 0.8333, 0.2333], ["C", 0.0, 0.3333, 0.2333], ["H", 0.1667, 0.6667, 0.2566], ["H", 0.3333, 0.0, 0.2566], ["H", 0.1667, 0.1667, 0.2566], ["H", 0.3333, 0.5, 0.2566], ["H", 0.5, 0.8333, 0.2566], ["H", 0.5, 0.3333, 0.2566], ["H", 0.6667, 0.6667, 0.2566], ["H", 0.8333, 0.0, 0.2566], ["H", 0.6667, 0.1667, 0.2566], ["H", 0.8333, 0.5, 0.2566], ["H", 0.0, 0.8333, 0.2566], ["H", 0.0, 0.3333, 0.2566], ["O", 0.956, 0.0139, 0.8439], ["O", 0.3877, 0.8767, 0.747], ["Nb", 0.5868, 0.28, 0.7798], ["Nb", 0.8899, 0.0443, 0.7334], ["O", 0.0736, 0.5429, 0.8534], ["Nb", 0.0593, 0.0025, 0.8763], ["O", 0.3144, 0.1645, 0.9639], ["O", 0.5495, 0.7367, 0.7516], ["O", 0.0109, 0.2295, 0.7449], ["O", 0.3743, 0.6367, 0.8594], ["O", 0.6712, 0.0775, 0.6764], ["O", 0.1399, 0.6257, 0.6866], ["O", 0.7012, 0.0164, 0.7353], ["O", 0.678, 0.3166, 0.6328], ["Sc", 0.2368, 0.9957, 0.6623], ["O", 0.9925, 0.4788, 0.9651], ["O", 0.6401, 0.8539, 0.6354], ["O", 0.494, 0.3165, 0.6859], ["O", 0.7905, 0.5949, 0.7401], ["O", 0.364, 0.43, 0.743], ["Sc", 0.187, 0.3967, 0.7652], ["Nb", 0.6438, 0.0005, 0.9403], ["O", 0.2409, 0.0913, 0.9043], ["Nb", 0.2775, 0.2819, 0.824], ["Nb", 0.6729, 0.5114, 0.9371], ["O", 0.1274, 0.2139, 0.7962], ["O", 0.4712, 0.399, 0.8546], ["O", 0.8337, 0.5348, 0.8501], ["Nb", 0.6714, 0.4728, 0.7109], ["O", 0.4208, 0.7846, 0.7996], ["Sc", 0.1465, 0.1537, 0.9412], ["O", 0.1875, 0.8305, 0.9632], ["O", 0.1032, 0.8397, 0.69], ["O", 0.6869, 0.3483, 0.9626], ["O", 0.8474, 0.6693, 0.6342], ["Sc", 0.802, 0.2953, 0.6606], ["Sc", 0.2146, 0.7069, 0.7752], ["O", 0.3289, 0.6645, 0.6338], ["O", 0.0272, 0.6828, 0.797], ["O", 0.2531, 0.1354, 0.8519], ["Sc", 0.1815, 0.5047, 0.6594], ["O", 0.9867, 0.0612, 0.9049], ["Nb", 0.2973, 0.7834, 0.9377], ["Nb", 0.5702, 0.9238, 0.7672], ["O", 0.1544, 0.831, 0.6334], ["O", 0.3197, 0.4638, 0.6836], ["Nb", 0.3734, 0.3435, 0.6625], ["O", 0.1864, 0.1664, 0.6762], ["Nb", 0.533, 0.9062, 0.6627], ["O", 0.3576, 0.4822, 0.8039], ["O", 0.7592, 0.4184, 0.7958], ["O", 0.1168, 0.7609, 0.7427], ["Sc", 0.9805, 0.6123, 0.8839], ["Sc", 0.1935, 0.475, 0.8805], ["Nb", 0.8782, 0.347, 0.9348], ["O", 0.6707, 0.8657, 0.9634], ["Sc", 0.9863, 0.6663, 0.6616], ["O", 0.7334, 0.9789, 0.792], ["Nb", 0.4341, 0.602, 0.723], ["O", 0.5926, 0.5912, 0.7019], ["O", 0.8182, 0.6493, 0.9631], ["O", 0.5255, 0.5021, 0.9624], ["O", 0.0028, 0.0123, 0.6325], ["O", 0.5878, 0.3174, 0.7402], ["O", 0.4726, 0.9841, 0.6319], ["O", 0.4376, 0.7601, 0.6946], ["O", 0.6847, 0.6147, 0.9035], ["O", 0.4293, 0.2691, 0.7992], ["O", 0.29, 0.373, 0.905], ["Nb", 0.4552, 0.6581, 0.824], ["O", 0.4798, 0.8773, 0.9168], ["O", 0.8373, 0.4842, 0.9162], ["O", 0.5375, 0.3299, 0.912], ["O", 0.5001, 0.9996, 0.9652], ["O", 0.9982, 0.4972, 0.6348], ["O", 0.8121, 0.4759, 0.6856], ["O", 0.9992, 0.3076, 0.6774], ["O", 0.1083, 0.4999, 0.7913], ["O", 0.33, 0.6705, 0.9637], ["O", 0.1802, 0.3381, 0.8499], ["O", 0.3723, 0.9495, 0.6848], ["Nb", 0.9519, 0.4848, 0.819], ["Sc", 0.9149, 0.1163, 0.8136], ["O", 0.8161, 0.1681, 0.9651], ["O", 0.181, 0.6714, 0.9085], ["O", 0.9081, 0.0182, 0.6932], ["O", 0.172, 0.3285, 0.6335], ["Sc", 0.9462, 0.7438, 0.7629], ["Nb", 0.3782, 0.2793, 0.8898], ["Nb", 0.0062, 0.148, 0.6614], ["O", 0.7303, 0.1601, 0.9156], ["O", 0.2513, 0.5946, 0.7394], ["O", 0.1481, 0.3144, 0.964], ["O", 0.0157, 0.3798, 0.9082], ["Nb", 0.2489, 0.7893, 0.71], ["O", 0.5684, 0.0996, 0.7822], ["O", 0.8925, 0.2894, 0.8216], ["O", 0.4874, 0.4789, 0.6332], ["Sc", 0.673, 0.5705, 0.8601], ["O", 0.3352, 0.1741, 0.6328], ["O", 0.8596, 0.1699, 0.6327], ["O", 0.64, 0.695, 0.8318], ["O", 0.9309, 0.9243, 0.7552], ["O", 0.9987, 0.9985, 0.9647], ["O", 0.006, 0.8087, 0.8804]]}, "definitions": "The barrier for holes is the channel's valence edge less the insulator's, and that for electrons is the insulator's conduction edge less the channel's. By our own rule, the glass's valence edge passes over one filled level for every 20 anions, which in oxides usually puts it 0.2 to 0.7 eV under the highest, and with nitrogen can put it further. Its conduction edge passes over up to as many empty levels that are spread over fewer than ten atoms.", "run_times": ["r²SCAN and HSE06 on the channel's crystal (8 atoms): 8 s on 16 vCPUs (Intel Xeon).", "melt, quench and vibrations of the glass with PET-MAD, 6 runs (99 atoms): 2,027 to 2,210 s each on 4 vCPUs (AMD EPYC).", "r²SCAN relaxation of the glass in the DFT code, 6 runs (99 atoms): 274 to 519 s each on 16 vCPUs (AMD EPYC, Intel Xeon).", "levels of the glass in the DFT code, once with HSE06 and twice with dielectric-dependent PBE0, 6 runs (99 atoms): 221 to 609 s each on 16 vCPUs (AMD EPYC, Intel Xeon).", "melt and quench of the insulator on the channel with PET-MAD, 10 runs (273 atoms): 717 to 2,547 s each on 16 vCPUs (AMD EPYC, Intel Xeon).", "r²SCAN relaxation of the stack in the DFT code, 10 runs (369 atoms): 213 to 732 s each on 16 vCPUs (AMD EPYC, Intel Xeon)."]}